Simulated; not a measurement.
{"material": "amorphous SiO₂/largely crystalline HfO₂ with an oxide layer of 50% Ra and 50% Zr, at 10.9×10¹⁴ cations/cm²", "family": "thinner and thicker dipole layers between amorphous silica and largely crystalline hafnia", "design": {"dopant": "Ra", "codopant": "Zr", "share": 50, "cations": 12}, "added_cations_1e14_per_cm2": {"Ra": 5.44, "Zr": 5.44}, "method": "Learned potentials made this structure. NEP89 quenched the two films, and PET-MAD relaxed them, and then, with every mass set to 25 u, melted the middle of the stack at 5000 K, held it at 3200 K for 4.5 ps, cooled it to 1400 K in 9 ps and then to 100 K, and relaxed it. r²SCAN at 500 eV (PAW, Γ point, dipole correction) then relaxed it for up to 12 steps, towards 0.12 eV/Å. Atoms tagged 0 stayed where the potentials put them, and those tagged 2 moved as one body. The undoped stacks' and crystalline oxides' values were calculated beforehand in the DFT code, with the same PAW files. A threshold shift is the vacuum step of a blank, which is the same stack with a layer of HfO₂, less this stack's. The blank's layer has as many cations as this one. What HSE06 adds to the blank is taken from a blank with eight. No cell was tested for whether bonds still join the silica to the hafnia.", "check_against_measurements": "At this dose the method failed its check. With La, Al and Y, mean shifts from the blank were 0.37 V off, where predicting no shift gives 0.29, though the three came out in the measured order. From the stack with no layer, which wasn't the check's zero, they were 0.20 V off. The measured values were interpolated or scaled from other doses, and the other elements and quantities are unchecked at this one. No measured shift was compared for Ra. No measured shift was compared for Zr.", "limits": "There is no silicon channel, gate metal or fixed charge, and the layer was put at the interface by hand. The potentials have no explicit long-range electrostatics. PET-MAD's energies favour large dipoles more than r²SCAN's do, so it probably exaggerates differences between layers. The slab's free faces can set its gap. The melt's height is fixed by an assumed volume for each oxide, which the added thickness mostly repeats.", "note": "This is one small glass. Its step scatters from glass to glass by 0.6 to 1.2 V, depending on the layer, so only the mean of many is a prediction. A state's shares are as the DFT code divides it among the atoms, and another division would give other shares.", "zero_of_the_shifts": "The blank only adds HfO₂ to HfO₂, which should shift nothing, yet its vacuum step lies 0.41 ± 0.05 V from that of the stack with no layer, for an unknown cause. So the zero of these shifts is unsure by about that much, and those from the blank were mostly more negative than the measured ones.", "threshold_shift_of_all_cells_V": {"mean": -0.946, "standard_error": 0.072, "cells": 127, "mean_from_the_stack_with_no_layer": -0.534}, "r2SCAN": {"vacuum_step_hafnia_less_silica_eV": -0.056, "slab_gap_eV": 3.691, "highest_filled_state_shares": {"O": 0.94, "Si": 0.0, "Hf": 0.05, "Ra": 0.01, "Zr": 0.0}, "lowest_empty_state_shares": {"O": 0.44, "Si": 0.04, "Hf": 0.03, "Ra": 0.04, "Zr": 0.45}, "threshold_shift_V": -1.661, "largest_force_left_eV_per_angstrom": 0.049, "dopants": {"Ra": {"effective_coordination_number": 6.21, "oxygen_bond_angstrom": 2.8, "share_of_its_oxygens_on_Si": 0.35, "share_of_its_oxygens_on_Hf": 0.65}, "Zr": {"effective_coordination_number": 5.06, "oxygen_bond_angstrom": 2.069, "share_of_its_oxygens_on_Si": 0.5, "share_of_its_oxygens_on_Hf": 0.38}}, "Si_O_Si_bridges": 40, "oxygens_on_one_Si": 16, "O_O_bonds": 0}, "structure_from_the_learned_potentials": {"cell_angstrom": [10.5, 10.5, 31.0], "elements": "O O Si O O O O O O Si Si Si Si O O Si O Si O O O Si Si O O Si O O Si O O O O Si O Si Si O O Si O O O O O O O O Si O O O Si O O O O Si Si Si Si O Si Si O O O O O Si O O Hf O O Hf O Hf Hf O O O Hf Hf O O Hf O Hf O Hf O O O Hf O Hf O O O O O Hf O O O O O O O O O O O O O O O O Hf O O Hf Hf O O O Hf O O Hf Hf O O O Hf O O Hf Hf O Hf Hf Hf O O Ra Zr O Ra O O O O O Zr O Ra Ra O Zr O O O O O O O Ra Ra Zr Zr Zr O", "tags": "110010010100100011101110111010101001111001101001011001010110000100111010212121212121211122222212111112212222111211112111111211222211222212212122111111111111111111111111111111", "positions_angstrom": [[3.212, 0.03, 11.145], [4.346, 8.571, 9.809], [0.344, 5.976, 6.128], [9.718, 9.804, 5.317], [9.466, 5.261, 10.935], [4.152, 6.838, 7.815], [7.251, 0.693, 5.201], [0.389, 3.969, 12.711], [0.529, 8.757, 7.436], [7.236, 0.977, 10.677], [0.458, 9.596, 8.808], [3.5, 6.407, 6.388], [6.002, 5.138, 15.914], [6.832, 5.11, 6.678], [0.654, 3.058, 7.86], [5.507, 4.121, 6.547], [6.796, 10.238, 9.715], [8.986, 9.083, 11.011], [7.776, 5.687, 9.051], [6.113, 8.684, 7.821], [2.129, 2.151, 9.857], [5.636, 2.989, 9.51], [8.068, 6.091, 10.598], [4.323, 5.068, 5.931], [9.901, 8.826, 12.301], [3.022, 9.011, 10.663], [0.489, 9.588, 14.8], [5.189, 3.599, 8.055], [0.702, 2.131, 9.162], [5.562, 2.706, 5.675], [5.566, 3.94, 10.808], [8.28, 10.356, 7.404], [8.37, 3.228, 12.165], [6.818, 10.139, 8.088], [4.544, 0.043, 5.285], [3.34, 1.568, 10.709], [3.908, 2.301, 13.602], [3.1, 8.044, 11.919], [9.614, 9.207, 9.558], [5.759, 1.071, 5.838], [3.595, 9.379, 7.435], [6.933, 5.025, 14.552], [7.15, 2.261, 9.678], [9.48, 6.137, 7.058], [2.679, 2.163, 14.615], [8.721, 3.647, 7.408], [3.735, 7.748, 5.426], [1.643, 8.985, 9.788], [0.486, 8.895, 5.801], [0.049, 1.443, 13.303], [8.07, 7.736, 10.83], [1.92, 6.02, 6.606], [4.563, 8.34, 8.239], [10.173, 2.697, 10.304], [1.916, 9.595, 5.356], [4.859, 6.304, 15.682], [0.292, 7.362, 5.232], [6.397, 0.854, 13.613], [8.208, 2.062, 15.704], [8.717, 0.44, 5.933], [3.476, 9.358, 5.807], [0.119, 4.393, 5.649], [10.071, 3.192, 6.644], [9.782, 3.7, 11.554], [9.642, 1.796, 5.931], [0.574, 0.648, 8.431], [7.179, 9.968, 13.676], [4.642, 1.731, 9.794], [3.351, 2.346, 12.102], [8.234, 5.179, 7.545], [8.514, 0.165, 11.38], [5.866, 0.78, 7.434], [6.603, 5.903, 24.272], [9.882, 6.488, 14.492], [4.854, 7.016, 23.981], [0.496, 7.822, 15.525], [6.602, 4.53, 25.744], [5.105, 1.764, 21.228], [1.356, 3.239, 25.372], [6.754, 5.883, 22.161], [3.105, 4.53, 25.743], [5.729, 10.119, 17.347], [8.355, 8.49, 25.368], [6.842, 0.656, 18.528], [1.357, 9.745, 23.786], [7.994, 9.709, 19.314], [4.904, 5.226, 21.442], [5.222, 10.293, 20.23], [3.103, 5.903, 24.27], [3.104, 9.78, 25.744], [10.104, 0.656, 24.268], [10.104, 4.533, 25.745], [3.104, 2.089, 25.799], [6.604, 7.339, 25.797], [1.084, 7.779, 21.449], [1.356, 4.494, 23.788], [4.399, 3.66, 18.606], [6.736, 0.758, 22.218], [5.548, 5.098, 19.486], [0.721, 8.625, 19.607], [4.798, 7.222, 20.881], [8.352, 4.494, 23.79], [8.355, 3.239, 25.372], [6.436, 3.321, 21.678], [10.104, 2.091, 25.796], [3.103, 7.339, 25.795], [4.854, 1.768, 23.982], [10.104, 7.342, 25.796], [2.962, 2.287, 18.082], [2.924, 4.976, 17.937], [7.649, 2.066, 17.213], [8.353, 9.744, 23.784], [8.756, 6.694, 19.741], [10.275, 6.138, 22.191], [0.736, 2.138, 16.523], [2.914, 5.624, 22.113], [8.354, 7.019, 23.981], [6.999, 8.538, 21.63], [3.521, 0.822, 22.075], [8.281, 10.121, 21.29], [1.13, 6.145, 20.108], [1.104, 3.419, 19.755], [8.295, 2.577, 22.044], [6.604, 0.654, 24.272], [9.133, 3.416, 15.392], [10.142, 5.008, 17.611], [10.104, 9.782, 25.738], [1.355, 8.489, 25.368], [4.854, 9.741, 23.787], [1.356, 1.771, 23.981], [8.354, 7.031, 21.692], [1.11, 4.606, 21.421], [4.855, 4.492, 23.786], [6.605, 2.089, 25.798], [6.605, 9.78, 25.743], [4.855, 8.487, 25.371], [9.742, 0.872, 22.155], [8.354, 1.77, 23.981], [3.104, 0.654, 24.272], [10.5, 7.057, 18.633], [1.354, 7.019, 23.98], [4.732, 9.017, 21.7], [10.103, 5.905, 24.272], [4.855, 3.238, 25.37], [2.202, 7.167, 14.65], [8.159, 1.584, 20.246], [6.203, 7.73, 18.602], [6.551, 3.93, 12.607], [5.638, 2.146, 19.205], [3.253, 0.236, 16.547], [7.072, 2.088, 14.461], [4.795, 0.896, 13.968], [9.482, 7.444, 16.876], [4.848, 3.591, 13.718], [1.569, 4.539, 15.611], [9.524, 10.4, 13.71], [7.213, 5.709, 16.912], [5.531, 7.754, 12.967], [8.035, 4.046, 19.131], [3.913, 3.443, 20.717], [1.339, 3.584, 17.756], [6.375, 1.403, 12.034], [1.629, 7.299, 17.169], [7.015, 5.765, 11.798], [9.782, 3.701, 21.526], [5.3, 3.939, 16.733], [8.953, 0.682, 15.465], [2.742, 8.765, 21.614], [1.397, 0.77, 20.546], [1.038, 6.57, 12.282], [0.723, 2.815, 14.608], [2.86, 5.962, 16.14], [8.987, 5.469, 15.93], [9.713, 8.631, 21.712]]}, "structure_after_r2SCAN": {"cell_angstrom": [10.5, 10.5, 31.0], "elements": "O O Si O O O O O O Si Si Si Si O O Si O Si O O O Si Si O O Si O O Si O O O O Si O Si Si O O Si O O O O O O O O Si O O O Si O O O O Si Si Si Si O Si Si O O O O O Si O O Hf O O Hf O Hf Hf O O O Hf Hf O O Hf O Hf O Hf O O O Hf O Hf O O O O O Hf O O O O O O O O O O O O O O O O Hf O O Hf Hf O O O Hf O O Hf Hf O O O Hf O O Hf Hf O Hf Hf Hf O O Ra Zr O Ra O O O O O Zr O Ra Ra O Zr O O O O O O O Ra Ra Zr Zr Zr O", "tags": "110010010100100011101110111010101001111001101001011001010110000100111010212121212121211122222212111112212222111211112111111211222211222212212122111111111111111111111111111111", "positions_angstrom": [[3.117, 0.06, 11.048], [4.326, 8.576, 9.797], [0.344, 5.976, 6.128], [9.718, 9.804, 5.317], [9.411, 5.206, 10.865], [4.152, 6.838, 7.815], [7.251, 0.693, 5.201], [0.314, 3.894, 12.612], [0.529, 8.757, 7.436], [7.212, 0.958, 10.673], [0.458, 9.596, 8.808], [3.5, 6.407, 6.388], [5.753, 5.349, 15.783], [6.832, 5.11, 6.678], [0.654, 3.058, 7.86], [5.507, 4.121, 6.547], [6.779, 10.23, 9.696], [8.975, 9.054, 11.017], [7.743, 5.693, 9.02], [6.113, 8.684, 7.821], [2.131, 2.243, 9.774], [5.621, 2.956, 9.498], [8.028, 6.072, 10.584], [4.323, 5.068, 5.931], [9.882, 8.777, 12.302], [2.998, 9.016, 10.654], [0.398, 9.536, 14.845], [5.189, 3.599, 8.055], [0.683, 2.124, 9.154], [5.562, 2.706, 5.675], [5.509, 3.906, 10.781], [8.28, 10.356, 7.404], [8.266, 3.171, 12.074], [6.818, 10.139, 8.088], [4.544, 0.043, 5.285], [3.301, 1.588, 10.637], [3.786, 2.287, 13.527], [3.067, 8.087, 11.926], [9.611, 9.246, 9.566], [5.759, 1.071, 5.838], [3.595, 9.379, 7.435], [6.691, 5.127, 14.435], [7.131, 2.231, 9.646], [9.48, 6.137, 7.058], [2.532, 2.165, 14.5], [8.721, 3.647, 7.408], [3.735, 7.748, 5.426], [1.632, 8.931, 9.75], [0.486, 8.895, 5.801], [-0.068, 1.368, 13.285], [8.073, 7.711, 10.773], [1.92, 6.02, 6.606], [4.563, 8.34, 8.239], [10.11, 2.632, 10.26], [1.916, 9.595, 5.356], [4.754, 6.632, 15.534], [0.292, 7.362, 5.232], [6.253, 0.819, 13.539], [8.026, 2.102, 15.59], [8.717, 0.44, 5.933], [3.476, 9.358, 5.807], [0.119, 4.393, 5.649], [10.071, 3.192, 6.644], [9.684, 3.65, 11.494], [9.642, 1.796, 5.931], [0.574, 0.648, 8.431], [7.027, 9.936, 13.648], [4.613, 1.704, 9.728], [3.26, 2.374, 12.014], [8.234, 5.179, 7.545], [8.457, 0.12, 11.39], [5.866, 0.78, 7.434], [6.34, 6.017, 24.092], [9.763, 6.347, 14.297], [4.591, 7.13, 23.801], [0.408, 7.674, 15.322], [6.339, 4.644, 25.564], [4.877, 1.924, 21.048], [1.093, 3.353, 25.192], [6.494, 6.031, 21.973], [2.842, 4.644, 25.563], [5.408, 10.249, 17.143], [8.092, 8.603, 25.188], [6.506, 0.758, 18.34], [1.094, 9.858, 23.605], [7.709, 9.84, 19.088], [4.635, 5.443, 21.246], [5.016, 10.47, 20.016], [2.84, 6.017, 24.089], [2.841, 9.894, 25.564], [9.841, 0.77, 24.088], [9.841, 4.646, 25.564], [2.842, 2.203, 25.618], [6.342, 7.453, 25.617], [0.84, 7.862, 21.224], [1.093, 4.608, 23.608], [4.067, 3.773, 18.52], [6.466, 0.859, 22.043], [5.225, 5.256, 19.316], [0.477, 8.651, 19.369], [4.531, 7.412, 20.711], [8.089, 4.608, 23.609], [8.092, 3.353, 25.191], [6.189, 3.445, 21.518], [9.841, 2.205, 25.616], [2.84, 7.453, 25.614], [4.591, 1.882, 23.801], [9.841, 7.456, 25.616], [2.699, 2.337, 17.996], [2.54, 5.026, 17.926], [7.344, 2.206, 17.037], [8.09, 9.858, 23.604], [8.524, 6.802, 19.561], [10.017, 6.277, 22.02], [0.498, 2.116, 16.401], [2.632, 5.799, 21.932], [8.091, 7.133, 23.8], [6.759, 8.676, 21.421], [3.337, 0.884, 21.896], [8.025, 10.25, 21.062], [0.848, 6.187, 19.933], [0.815, 3.438, 19.667], [8.048, 2.69, 21.864], [6.341, 0.767, 24.091], [8.952, 3.428, 15.221], [9.893, 5.009, 17.457], [9.84, 9.896, 25.557], [1.092, 8.603, 25.188], [4.591, 9.855, 23.607], [1.093, 1.885, 23.801], [8.107, 7.17, 21.499], [0.835, 4.689, 21.262], [4.592, 4.606, 23.606], [6.342, 2.203, 25.617], [6.342, 9.894, 25.563], [4.592, 8.601, 25.19], [9.464, 1.007, 21.98], [8.091, 1.884, 23.8], [2.841, 0.768, 24.092], [10.267, 7.067, 18.427], [1.091, 7.133, 23.799], [4.461, 9.228, 21.502], [9.84, 6.018, 24.092], [4.592, 3.352, 25.19], [2.098, 6.952, 14.499], [7.862, 1.688, 20.079], [6.002, 7.833, 18.43], [6.469, 3.92, 12.597], [5.385, 2.33, 19.028], [2.86, 0.262, 16.402], [6.923, 2.104, 14.313], [4.651, 0.881, 13.87], [9.302, 7.407, 16.623], [4.727, 3.58, 13.625], [1.448, 4.475, 15.552], [9.436, 10.346, 13.756], [6.983, 5.72, 16.803], [5.453, 7.725, 13.055], [7.724, 4.166, 19.006], [3.63, 3.58, 20.58], [1.061, 3.577, 17.67], [6.27, 1.349, 11.958], [1.466, 7.25, 16.993], [6.972, 5.736, 11.758], [9.47, 3.882, 21.362], [4.717, 4.316, 16.496], [8.746, 0.691, 15.432], [2.472, 8.91, 21.384], [1.169, 0.81, 20.424], [1.078, 6.44, 12.086], [0.586, 2.836, 14.529], [2.797, 5.864, 16.067], [8.772, 5.481, 15.772], [9.478, 8.77, 21.484]]}, "run_times": ["melt and quench of 2 cells with the learned potential PET-MAD, 64 runs (174 atoms): 2,303 to 6,166 s each on 4 vCPUs (AMD EPYC, Intel Xeon).", "r²SCAN relaxation, 127 runs (174 atoms): 258 to 2,136 s each on 16 vCPUs (AMD EPYC, Intel Xeon).", "HSE06 single point, 4 runs (174 atoms): 678 to 1,135 s each on 16 vCPUs (AMD EPYC)."]}